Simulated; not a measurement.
{"formula": "Cu3NbS4", "space_group": "P-43m", "property": "point defect", "of": {"defect": "N on S's site"}, "method": {"name": "HSE06 supercell at one k-point, with the atoms held where r²SCAN left them after a search in PBEsol, and corrected for its size", "program": "VASP 6.6.1, with our DFT code for the band gap and the permittivities, and pydefect 0.10.1 for the correction", "known_error": "Only two deep acceptors' levels were checked, which were 0.06 and 0.13 eV deeper than measured."}, "notes": ["Charges from +1 to −1 were calculated, in a supercell of 48 atoms whose images lie 9.5 Å apart. There, at one mean-value k-point, away from Γ, VASP relaxed seven defect structures with PBEsol, and then, with r²SCAN, the best at each charge that the defect held. A relaxation stops, often at its first step in the second functional, once it is predicted to gain under 4 meV more in the first or 8 meV in the second, and that gain is counted. One that runs out of steps may have up to 50 meV left. The size correction (after Kumagai and Oba) uses a static permittivity of 6.4.", "Only the nearest neighbours are listed, so longer bonds may be left out.", "The remaining notes are on the crystal's structure and ground state.", "r²SCAN puts Cu's and Ag's filled d levels too high, so such a compound's gap is typically 0.6 to 1.1 eV too narrow, and can close."], "caution": "Some of these results are doubtful; see the notes after them.", "values": {"host_band_gap_eV": 2.63, "stable_charges": [0, -1], "transition_levels": [{"charges": "0/-1", "above_valence_band_eV": 0.72, "below_conduction_band_eV": 1.91}]}, "structure": {"cell": {"a": 5.485}, "sites": [["Cu", "3c", 0, 0.5, 0.5], ["Nb", "1b", 0.5, 0.5, 0.5], ["S", "4e", 0.2568, 0.2568, 0.2568]], "relaxed_in": "r²SCAN", "starting_structure": "a measured one from the Crystallography Open Database"}, "ground_state": {"method": "r²SCAN", "program": "our DFT code", "energy_above_hull_meV_per_atom": 0, "magnetic_order": "none"}, "notes_on_the_results": {"notes": ["VASP then ran HSE06 on four of the defect's structures and on the perfect cell, with the atoms held. Those are the states that were stable in r²SCAN or might become so, and the hybrid hasn't tested any other charge. The valence-band top is the perfect cell's highest level, moved by r²SCAN's step from its k-point to the true top, and the gap of 2.6 eV is HSE06's by our DFT code.", "As the Fermi level rises through the gap, the defect's charge goes from 0 to −1. (0/−1) lies 0.72 eV above the valence-band top and 1.91 eV below the conduction-band bottom. No positive state was found to be stable in the gap (though +1 misses by under 0.01 eV).", "Counting from the valence-band top, the study from r²SCAN's energies, in the same gap, has (0/−1) at 1.06 eV.", "At a charge of −1, it has 1 Nb at 1.90 Å and 3 Cu at 2.05 Å, where S had 1 Nb at 2.31 Å and 3 Cu at 2.35 Å, and lies 0.4 Å off the site. At a charge of 0, with one unpaired electron and 56% of the atoms' spin on two Cu, one N and one S, it has 1 Nb at 1.90 Å and 3 Cu at 2.00 to 2.04 Å, where S had 1 Nb at 2.31 Å and 3 Cu at 2.35 Å, and lies 0.5 Å off the site.", "At a charge of −1, HSE06 leaves a force of 1.1 eV/Å, net of any in the perfect cell, on an atom, so that state might gain up to some tenths of an eV by relaxing.", "HSE06 often makes so wide a gap too narrow, by a few tenths of an eV or, in the widest, by over 2 eV, so levels may lie further from one edge or both than is given, and one just inside the true gap may be missed."]}, "run_times": {"this_property": ["Our DFT code, r²SCAN single point (8 atoms, 54 k-points): 7 s on 4 vCPUs (AMD EPYC).", "Our DFT code, HSE06 single point with band energies (8 atoms, 54 k-points, bands at 5 k-points): 41 s on 16 vCPUs (AMD EPYC).", "Our DFT code, r²SCAN single point with band energies (8 atoms, 108 k-points, bands at 4 k-points): 8 s on 4 vCPUs (AMD EPYC).", "Our DFT code, r²SCAN DFPT Γ-point phonons, permittivity and Born charges with their ground state (8 atoms, 5×5×5 k-mesh, further k-points of its own for the field's response): 19 s on 16 vCPUs (AMD EPYC).", "pydefect, finite-size charge corrections, 13 runs: 2 to 4 s each on 4 vCPUs, summing to 38 s.", "Its runs, timed or not, include those on the perfect crystal, and the semilocal search for the defect's structures."]}}